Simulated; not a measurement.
{"formula": "Mg9Si5", "space_group": "P6_3/m", "property": "lattice thermal conductivity", "of": {"temperature_K": 600}, "method": {"name": "the phonons' Boltzmann equation with three-phonon, four-phonon and isotope scattering but none by electrons, and wave-like tunnelling between branches, on forces from r²SCAN", "program": "The DFT code, phono3py 4.13 and FourPhonon 1.3, with our own scripts for the force constants", "known_error": "In our test of r²SCAN near 300 K on 7 crystals with such strongly damped phonons, it was typically a factor of 1.4 from the measured value, and mostly too low. None of those was a metal or a magnet, or held hydrogen."}, "notes": ["The conductivity is a mean over directions, for the perfect lattice as it is at 0 K, whether or not that survives to this temperature.", "The force constants were fitted to the forces in 50 randomly displaced supercells, without the long-range forces of Born charges, for which the crystal's gap in r²SCAN is too narrow.", "The strongest bonds set the cubic forces' share, which says little of a loosely held atom.", "The carriers' medians are weighted by the heat that each mode carries, and that of the free path needn't be the product of the other two. These medians follow whichever modes still carry the heat, so more scattering can raise them.", "Branches are counted from the lowest at each wavevector.", "The phonons' mesh has 245 wavevectors, and a listed mode's share of the heat is that of all its equivalent wavevectors together. The modes nearest Γ also stand for the longer waves that the mesh misses, so their shares, and those of the lowest frequencies, depend on the mesh.", "Tunnelling between branches is in the conductivity, and is left out of the shares of the heat and of the medians.", "The grains' walls are taken to scatter every phonon.", "As calculated, the crystal has no gap, or one of under 0.1 eV. Heat that electrons carry, which is most of a good metal's, is left out, and so is their scattering of phonons.", "An element's sites are numbered in the order in which the structure lists them.", "The heat capacity and the diffusivity too are the vibrations' alone.", "Wavevectors q are in the reciprocal axes of the conventional cell."], "caution": "Some of these results are doubtful; see the notes after them.", "values": {"conductivity_W_per_m_K": 1.5, "conductivity_by_axis_W_per_m_K": {"a": 1.5, "b": 1.5, "c": 1.5}, "isotopically_pure_conductivity_W_per_m_K": 1.5, "conductivity_in_100_nm_grains_W_per_m_K": 1.4, "frequency_below_which_heat_is_carried_in_100_nm_grains_cm-1": {"50%": 65, "90%": 221}, "percent_of_heat_by_the_lowest_three_branches_in_100_nm_grains": 60, "lattice_thermal_diffusivity_mm2_per_s": 0.73, "isochoric_heat_capacity_MJ_per_m3_K": 2.08, "heat_carriers": {"median_free_path_nm": 8.8, "median_speed_km_per_s": 4.2, "median_lifetime_ps": 1.9, "percent_of_heat_capacity_that_carries_half_the_heat": 0.45}, "frequency_below_which_heat_is_carried_cm-1": {"50%": 60, "90%": 202}, "percent_of_heat_by_frequency_cm-1": {"0 to 50": 31, "50 to 75": 30, "75 to 100": 12, "100 to 125": 9, "125 to 150": 4, "150 to 175": 2, "175 to 200": 2, "200 to 225": 2, "225 to 250": 5, "over 250": 3}, "percent_of_heat_by_branch": {"1": 17, "2": 26, "3": 23, "4": 3, "5": 4, "6": 5, "7 to 84": 22}, "modes_that_carry_the_most_heat": [{"branch": 3, "at": "q = (1/7, 0, 0)", "equivalent_wavevectors": 6, "frequency_cm-1": 59, "speed_km_per_s": 7.4, "lifetime_ps": 4.8, "percent_of_heat": 10.6}, {"branch": 2, "at": "q = (1/7, 0, 1/5)", "equivalent_wavevectors": 12, "frequency_cm-1": 43, "speed_km_per_s": 4.6, "lifetime_ps": 6.6, "percent_of_heat": 8.9}, {"branch": 2, "at": "q = (1/7, 0, 0)", "equivalent_wavevectors": 6, "frequency_cm-1": 36, "speed_km_per_s": 4.5, "lifetime_ps": 7.9, "percent_of_heat": 6.5}, {"branch": 1, "at": "q = (1/7, 0, 1/5)", "equivalent_wavevectors": 12, "frequency_cm-1": 40, "speed_km_per_s": 4.2, "lifetime_ps": 4.9, "percent_of_heat": 5.5}, {"branch": 3, "at": "q = (0, 0, 1/5)", "equivalent_wavevectors": 2, "frequency_cm-1": 41, "speed_km_per_s": 7.4, "lifetime_ps": 11, "percent_of_heat": 5.4}, {"branch": 3, "at": "q = (1/7, 0, 1/5)", "equivalent_wavevectors": 12, "frequency_cm-1": 63, "speed_km_per_s": 6.0, "lifetime_ps": 1.5, "percent_of_heat": 3.4}, {"branch": 2, "at": "q = (1/7, 0, 2/5)", "equivalent_wavevectors": 12, "frequency_cm-1": 58, "speed_km_per_s": 4.0, "lifetime_ps": 3.6, "percent_of_heat": 2.9}, {"branch": 6, "at": "q = (1/7, 1/7, 0)", "equivalent_wavevectors": 6, "frequency_cm-1": 100, "speed_km_per_s": 6.7, "lifetime_ps": 1.9, "percent_of_heat": 2.4}], "heat_capacity_weighted_anharmonic_linewidth_percent_of_frequency": 6.6, "cubic_forces_at_classical_thermal_displacements_percent_of_harmonic": 29, "four_phonon_percent_of_heat_carrying_phonons_scattering": 11, "tunnelling_percent_of_conductivity": 38}, "structure": {"cell": {"a": 7.14, "c": 12.289}, "sites": [["Mg", "6h", 0.3457, 0.0719, 0.25], ["Mg", "12i", 0.0841, 0.6787, 0.0832], ["Si", "2c", "1/3", "2/3", 0.25], ["Si", "4e", 0, 0, 0.1006], ["Si", "4f", "1/3", "2/3", 0.587]], "relaxed_in": "r²SCAN", "starting_structure": "a calculated one from the Materials Project"}, "ground_state": {"method": "r²SCAN", "program": "dft", "energy_above_hull_meV_per_atom": 70, "magnetic_order": "none"}, "notes_on_the_results": {"notes": ["The conductivity would be 8% higher without four-phonon scattering, and unchanged in the relaxation-time approximation.", "Our own correction for the longest sound waves, which phono3py's mesh samples poorly, gives 11% of the conductivity.", "Tunnelling isn't calculated again for the mean values without four-phonon scattering, with one isotope of each element and in grains, but is held at 0.57 W/(m K).", "By the fitted force constants, the lowest optical mode at Γ is 68 cm⁻¹, moving the atoms mostly along c, with 81% of its kinetic energy on Si (75% on Si2) and 19% on Mg (18% on Mg2); and the lowest mode of the waves that double the cell, at A, is 46 cm⁻¹, moving the atoms mostly perpendicular to c, with 62% of its kinetic energy on Mg (40% on Mg2 and 21% on Mg1) and 38% on Si (17% on Si2 and 14% on Si3).", "At 600 K its phonons are strongly damped. Heat then also shifts their frequencies, which is left out, and can change the value by a third or more.", "A separate calculation of its harmonic spectrum, by frozen waves, found no imaginary mode at its own wavevectors.", "The remaining notes are on the crystal's structure and ground state.", "Learned potentials relaxed some other structures of this formula and put them higher, and DFT didn't calculate them, so one may still be lower.", "In r²SCAN, a gap as narrow as this crystal's is often half the real one, or less."]}, "run_times": {"this_property": ["Drawing of randomly displaced supercells: 2 s on 4 vCPUs (Intel Xeon).", "r²SCAN single point, 54 runs: from 14 s (84 atoms, 2×2×2 k-mesh) to 78 s (140 atoms, 16 k-points) on 16 vCPUs (AMD EPYC), summing to 35 min.", "phono3py and FourPhonon, phonon Boltzmann transport with three-phonon scattering and randomly sampled four-phonon processes, after a fit of force constants to given forces (28 atoms, 245 three-phonon q-points): 8.7 min on 16 vCPUs (AMD EPYC).", "Together these used 12 vCPU-hours."]}}